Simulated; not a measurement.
{"material": "amorphous SiO₂/largely crystalline HfO₂ with an oxide layer of 50% Mg and 50% W", "family": "dipole layers between amorphous silica and largely crystalline hafnia", "design": {"dopant": "Mg", "codopant": "W", "share": 50}, "added_cations_1e14_per_cm2": {"Mg": 3.63, "W": 3.63}, "method": "Learned potentials made this structure. NEP89 quenched the two films, and PET-MAD relaxed them, and then, with every mass set to 25 u, melted the middle of the stack at 5000 K, held it at 3200 K for 4.5 ps, cooled it to 1400 K in 9 ps and then to 100 K, and relaxed it. r²SCAN at 500 eV (PAW, Γ point, dipole correction) then relaxed it for up to 12 steps, towards 0.12 eV/Å. Atoms tagged 0 stayed where the potentials put them, and those tagged 2 moved as one body. The undoped stacks' and crystalline oxides' values were calculated beforehand in the DFT code, with the same PAW files. A threshold shift is the vacuum step of a blank, which is the same stack with a layer of HfO₂, less this stack's.", "check_against_measurements": "This method missed its check: for six elements, differences between mean shifts were 0.32 V off, where 0.25 was allowed and predicting no change gives 0.44. That supports a large change's direction, and not its size. The other quantities are unchecked. No measured shift was compared for W.", "limits": "There is no silicon channel, gate metal or fixed charge, and the layer was put at the interface by hand. The potentials have no explicit long-range electrostatics. PET-MAD's energies favour large dipoles more than r²SCAN's do, so it probably exaggerates differences between layers. The slab's free faces can set its gap. The melt's height is fixed by an assumed volume for each oxide, which the added thickness mostly repeats.", "note": "This is one small glass. Its step scatters from glass to glass by 0.6 to 1.2 V, depending on the layer, so only the mean of many is a prediction. A state's shares are as the DFT code divides it among the atoms, and another division would give other shares.", "zero_of_the_shifts": "The blank only adds HfO₂ to HfO₂, which should shift nothing, yet its vacuum step lies 0.26 ± 0.05 V from that of the stack with no layer, for an unknown cause. So the zero of these shifts is unsure by about that much, and those from the blank were mostly more negative than the measured ones. This layer's mean shift is negative from the blank and positive from the stack with no layer, so the calculation doesn't show which way it moves a threshold.", "threshold_shift_of_all_cells_V": {"mean": -0.218, "standard_error": 0.084, "cells": 128, "mean_from_the_stack_with_no_layer": 0.047}, "r2SCAN": {"vacuum_step_hafnia_less_silica_eV": -2.013, "slab_gap_eV": 2.406, "highest_filled_state_shares": {"O": 0.95, "Si": 0.03, "Hf": 0.0, "Mg": 0.02, "W": 0.0}, "lowest_empty_state_shares": {"O": 0.39, "Si": 0.0, "Hf": 0.05, "Mg": 0.01, "W": 0.55}, "threshold_shift_V": 1.239, "largest_force_left_eV_per_angstrom": 0.095, "dopants": {"Mg": {"effective_coordination_number": 3.89, "oxygen_bond_angstrom": 1.995, "share_of_its_oxygens_on_Si": 0.33, "share_of_its_oxygens_on_Hf": 0.47}, "W": {"effective_coordination_number": 4.25, "oxygen_bond_angstrom": 1.819, "share_of_its_oxygens_on_Si": 0.17, "share_of_its_oxygens_on_Hf": 0.5}}, "Si_O_Si_bridges": 45, "oxygens_on_one_Si": 6, "O_O_bonds": 0}, "structure_from_the_learned_potentials": {"cell_angstrom": [10.5, 10.5, 30.0], "elements": "O O O O O O Si O O O O Si O Si O O O O O O Si Si O O O Si O O Si Si O O Si O O O Si Si O O O Si O Si O Si O O O O O Si Si Si O O Si Si O Si O Si O Si O O O Si O O O Si O O O Hf O O O Hf Hf Hf O O O Hf Hf O O O O O O O O O O O Hf O O Hf O Hf O Hf O O Hf Hf O O Hf O O Hf Hf Hf O O O O O Hf Hf Hf O O O O O O Hf O O O Hf Hf O O Hf Hf O O O O Mg O Mg W O W O O O W W O O O Mg O O O O O Mg O", "tags": "100011010110110101000100011010111101001101001011100110001101101100100010121122221211212212122221111112212112212121122112222121111212211211122212111111111111111111111111", "positions_angstrom": [[10.167, 6.96, 14.799], [0.661, 9.747, 8.445], [6.392, 0.08, 6.181], [7.056, 6.276, 8.07], [9.618, 1.63, 12.098], [6.597, 4.15, 9.751], [3.548, 4.322, 8.692], [3.3, 9.381, 12.878], [1.014, 5.761, 5.822], [1.494, 9.435, 11.058], [5.717, 8.377, 13.357], [2.032, 4.522, 6.121], [4.251, 7.448, 11.362], [6.747, 9.522, 10.218], [0.21, 8.219, 6.327], [8.777, 2.215, 9.738], [8.786, 9.761, 7.17], [3.796, 5.346, 9.884], [6.623, 9.384, 8.595], [3.448, 2.837, 9.34], [7.683, 5.137, 9.001], [4.629, 8.758, 12.211], [4.848, 4.446, 7.723], [6.923, 8.059, 6.245], [3.56, 4.6, 5.47], [0.516, 6.659, 9.746], [4.758, 3.098, 11.584], [0.083, 6.417, 8.234], [1.515, 10.347, 9.718], [8.781, 2.547, 8.195], [7.306, 8.109, 10.715], [2.411, 5.693, 12.144], [1.71, 9.714, 12.67], [0.706, 8.954, 13.666], [0.452, 0.403, 6.067], [10.452, 5.094, 13.068], [10.4, 6.648, 6.624], [6.131, 1.59, 6.748], [0.511, 5.204, 10.476], [10.011, 7.73, 10.46], [1.228, 3.154, 5.672], [1.05, 4.788, 11.942], [7.602, 1.926, 7.307], [0.953, 1.858, 6.634], [2.04, 7.179, 9.911], [5.069, 4.354, 6.116], [8.466, 5.802, 10.224], [5.356, 9.839, 11.124], [7.121, 2.498, 11.807], [2.431, 1.623, 7.243], [10.278, 2.245, 7.688], [0.71, 1.755, 11.782], [8.318, 1.64, 11.147], [3.51, 1.493, 8.435], [5.62, 2.829, 5.796], [5.017, 1.381, 7.901], [8.584, 7.189, 11.016], [6.111, 3.895, 11.316], [8.871, 6.285, 6.137], [3.132, 6.422, 10.856], [0.91, 1.266, 10.235], [7.275, 6.494, 6.479], [6.321, 5.24, 12.093], [9.362, 6.069, 13.734], [2.263, 4.556, 7.733], [8.531, 4.134, 8.063], [7.727, 0.174, 10.76], [10.399, 9.663, 7.0], [6.222, 5.468, 5.724], [3.064, 0.186, 9.244], [1.536, 0.825, 12.813], [7.186, 9.444, 7.06], [1.42, 9.785, 15.966], [4.097, 10.225, 24.518], [3.148, 7.176, 15.818], [9.345, 7.453, 20.347], [9.333, 2.578, 22.517], [7.593, 7.785, 24.473], [7.599, 10.227, 24.521], [5.844, 3.826, 24.101], [5.772, 7.984, 20.396], [7.596, 1.167, 22.996], [8.708, 1.651, 18.275], [7.54, 1.199, 20.911], [4.095, 2.532, 24.468], [2.599, 8.569, 17.124], [4.099, 6.412, 22.995], [9.346, 0.048, 22.707], [4.102, 6.768, 20.888], [4.094, 4.975, 24.526], [7.717, 6.349, 17.301], [2.339, 2.572, 22.515], [0.6, 4.972, 24.53], [9.341, 7.826, 22.515], [5.848, 0.049, 22.703], [6.107, 9.306, 18.878], [6.794, 0.368, 16.357], [6.328, 8.36, 15.799], [2.531, 8.16, 20.386], [2.679, 3.522, 15.32], [6.936, 3.796, 17.704], [5.849, 9.077, 24.093], [5.842, 2.575, 22.512], [2.099, 2.504, 20.271], [7.594, 4.977, 24.53], [9.311, 2.171, 20.292], [9.337, 5.798, 19.318], [0.59, 2.53, 24.471], [9.343, 3.827, 24.105], [6.037, 2.527, 20.397], [5.848, 5.296, 22.711], [4.089, 1.595, 20.65], [7.596, 6.415, 23.0], [8.725, 8.686, 19.04], [5.52, 5.382, 15.011], [2.35, 9.074, 24.093], [0.6, 6.409, 22.998], [4.383, 0.039, 18.904], [0.441, 2.125, 16.339], [2.355, 7.821, 22.508], [7.589, 2.534, 24.473], [4.103, 7.783, 24.466], [9.348, 5.3, 22.718], [4.019, 5.453, 19.143], [4.096, 1.163, 22.993], [7.447, 8.287, 17.47], [2.555, 4.436, 20.018], [7.48, 6.735, 20.86], [0.278, 3.379, 19.753], [0.605, 7.78, 24.465], [2.343, 9.634, 19.054], [2.348, 5.294, 22.708], [9.347, 9.078, 24.098], [4.015, 4.675, 17.361], [5.795, 1.611, 18.533], [0.598, 10.221, 24.524], [3.719, 5.333, 15.573], [7.357, 5.267, 19.077], [4.097, 9.869, 17.121], [2.344, 0.046, 22.704], [0.595, 1.162, 22.998], [2.346, 3.826, 24.101], [2.576, 2.078, 18.287], [5.849, 7.824, 22.508], [5.329, 0.512, 13.891], [7.752, 2.709, 15.691], [0.73, 5.217, 19.253], [7.925, 9.981, 13.88], [7.19, 4.816, 15.95], [7.311, 1.969, 17.209], [0.785, 6.968, 20.725], [1.789, 3.035, 16.84], [4.258, 9.313, 20.622], [8.642, 7.04, 12.617], [1.32, 3.222, 11.965], [6.437, 9.852, 14.689], [0.069, 8.602, 15.57], [0.588, 1.202, 20.903], [5.514, 4.387, 19.972], [8.11, 5.434, 14.431], [6.486, 6.351, 13.58], [5.771, 6.7, 18.857], [0.626, 7.704, 17.02], [2.782, 7.087, 18.699], [7.887, 3.62, 20.226], [1.151, 4.576, 17.415], [5.327, 1.427, 12.185], [8.989, 9.115, 16.246]]}, "structure_after_r2SCAN": {"cell_angstrom": [10.5, 10.5, 30.0], "elements": "O O O O O O Si O O O O Si O Si O O O O O O Si Si O O O Si O O Si Si O O Si O O O Si Si O O O Si O Si O Si O O O O O Si Si Si O O Si Si O Si O Si O Si O O O Si O O O Si O O O Hf O O O Hf Hf Hf O O O Hf Hf O O O O O O O O O O O Hf O O Hf O Hf O Hf O O Hf Hf O O Hf O O Hf Hf Hf O O O O O Hf Hf Hf O O O O O O Hf O O O Hf Hf O O Hf Hf O O O O Mg O Mg W O W O O O W W O O O Mg O O O O O Mg O", "tags": "100011010110110101000100011010111101001101001011100110001101101100100010121122221211212212122221111112212112212121122112222121111212211211122212111111111111111111111111", "positions_angstrom": [[10.487, 6.803, 14.721], [0.661, 9.747, 8.445], [6.392, 0.08, 6.181], [7.056, 6.276, 8.07], [9.663, 1.684, 12.111], [6.602, 4.169, 9.778], [3.548, 4.322, 8.692], [3.434, 9.44, 12.85], [1.014, 5.761, 5.822], [1.582, 9.402, 11.04], [5.82, 8.342, 13.343], [2.032, 4.522, 6.121], [4.313, 7.455, 11.355], [6.833, 9.527, 10.21], [0.21, 8.219, 6.327], [8.792, 2.25, 9.744], [8.786, 9.761, 7.17], [3.859, 5.344, 9.872], [6.623, 9.384, 8.595], [3.448, 2.837, 9.34], [7.683, 5.137, 9.001], [4.737, 8.753, 12.196], [4.848, 4.446, 7.723], [6.923, 8.059, 6.245], [3.56, 4.6, 5.47], [0.599, 6.628, 9.715], [4.796, 3.136, 11.667], [0.083, 6.417, 8.234], [1.529, 10.326, 9.708], [8.781, 2.547, 8.195], [7.426, 8.127, 10.71], [2.475, 5.69, 12.097], [1.83, 9.702, 12.632], [0.88, 8.873, 13.625], [0.452, 0.403, 6.067], [10.527, 5.005, 12.913], [10.4, 6.648, 6.624], [6.131, 1.59, 6.748], [0.641, 5.138, 10.37], [10.119, 7.677, 10.484], [1.228, 3.154, 5.672], [1.17, 4.728, 11.838], [7.602, 1.926, 7.307], [0.953, 1.858, 6.634], [2.116, 7.175, 9.857], [5.069, 4.354, 6.116], [8.515, 5.794, 10.208], [5.455, 9.83, 11.125], [7.158, 2.5, 11.818], [2.431, 1.623, 7.243], [10.278, 2.245, 7.688], [0.753, 1.734, 11.772], [8.366, 1.658, 11.151], [3.51, 1.493, 8.435], [5.62, 2.829, 5.796], [5.017, 1.381, 7.901], [8.674, 7.17, 11.012], [6.154, 3.916, 11.353], [8.871, 6.285, 6.137], [3.201, 6.437, 10.823], [0.89, 1.22, 10.234], [7.275, 6.494, 6.479], [6.401, 5.257, 12.132], [9.556, 6.025, 13.663], [2.263, 4.556, 7.733], [8.531, 4.134, 8.063], [7.817, 0.18, 10.743], [10.399, 9.663, 7.0], [6.222, 5.468, 5.724], [3.064, 0.186, 9.244], [1.567, 0.791, 12.8], [7.186, 9.444, 7.06], [1.847, 9.564, 15.858], [4.61, 10.068, 24.424], [3.522, 6.956, 15.728], [9.832, 7.263, 20.242], [9.846, 2.421, 22.422], [8.106, 7.628, 24.378], [8.112, 10.07, 24.426], [6.357, 3.669, 24.006], [6.274, 7.835, 20.295], [8.108, 1.01, 22.901], [9.183, 1.452, 18.192], [8.05, 1.031, 20.827], [4.607, 2.375, 24.373], [3.024, 8.381, 17.014], [4.612, 6.255, 22.9], [9.859, -0.109, 22.612], [4.623, 6.605, 20.79], [4.606, 4.818, 24.432], [8.184, 6.128, 17.203], [2.852, 2.415, 22.421], [1.112, 4.815, 24.436], [9.854, 7.669, 22.421], [6.361, -0.108, 22.609], [6.542, 9.137, 18.746], [7.168, 0.24, 16.263], [6.764, 8.177, 15.665], [3.024, 7.974, 20.282], [3.153, 3.193, 15.258], [7.362, 3.593, 17.634], [6.361, 8.92, 23.998], [6.355, 2.418, 22.418], [2.613, 2.34, 20.207], [8.107, 4.82, 24.436], [9.82, 1.989, 20.174], [9.841, 5.612, 19.224], [1.102, 2.373, 24.377], [9.856, 3.67, 24.011], [6.538, 2.357, 20.299], [6.36, 5.139, 22.616], [4.591, 1.424, 20.597], [8.109, 6.258, 22.906], [9.111, 8.439, 18.947], [5.853, 5.185, 15.035], [2.863, 8.917, 23.999], [1.113, 6.252, 22.904], [4.832, -0.128, 18.779], [0.942, 1.804, 16.323], [2.868, 7.664, 22.414], [8.101, 2.377, 24.379], [4.616, 7.626, 24.372], [9.86, 5.143, 22.624], [4.525, 5.281, 19.05], [4.609, 1.006, 22.899], [7.824, 8.058, 17.369], [3.07, 4.264, 19.926], [7.975, 6.542, 20.769], [0.789, 3.216, 19.688], [1.117, 7.623, 24.37], [2.798, 9.43, 18.948], [2.86, 5.137, 22.614], [9.86, 8.922, 24.004], [4.394, 4.462, 17.299], [6.264, 1.429, 18.469], [1.11, 10.064, 24.429], [4.051, 5.09, 15.504], [7.862, 5.087, 18.982], [4.532, 9.685, 16.994], [2.857, -0.111, 22.61], [1.108, 1.005, 22.903], [2.858, 3.669, 24.006], [3.101, 1.841, 18.247], [6.362, 7.668, 22.414], [5.547, 0.459, 13.94], [8.303, 2.546, 15.637], [1.238, 5.036, 19.114], [8.109, 9.917, 13.732], [7.568, 4.621, 15.893], [7.788, 1.79, 17.119], [1.284, 6.794, 20.639], [2.268, 2.759, 16.788], [4.742, 9.142, 20.508], [8.773, 7.039, 12.622], [1.459, 3.166, 11.904], [6.679, 9.748, 14.624], [0.436, 8.418, 15.526], [1.094, 1.03, 20.814], [6.023, 4.227, 19.896], [8.34, 5.37, 14.384], [6.703, 6.328, 13.636], [6.283, 6.556, 18.739], [1.027, 7.508, 16.962], [3.265, 6.891, 18.603], [8.397, 3.432, 20.117], [1.592, 4.317, 17.289], [5.384, 1.463, 12.282], [9.373, 8.983, 16.188]]}, "run_times": ["melt and quench of 2 cells with the learned potential PET-MAD, 64 runs (168 atoms): 2,163 to 6,279 s each on 4 vCPUs (AMD EPYC, Intel Xeon).", "r²SCAN relaxation, 128 runs (168 atoms): 108 to 1,215 s each on 16 vCPUs (AMD EPYC, Intel Xeon).", "HSE06 single point, 4 runs (168 atoms): 489 to 774 s each on 16 vCPUs (AMD EPYC)."]}